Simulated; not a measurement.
{"formula": "LaScSi", "space_group": "I4/mmm", "property": "orbital make-up of the electronic states", "method": {"name": "r²SCAN, with Löwdin's projections of the states", "program": "our DFT code", "known_error": "In our tests on 61 crystals, our DFT code and VASP agreed within 0.05 eV on a centre and 1 point on a share nine times in ten, but another choice of orbitals often changes a share by 10 to 60% of itself, and typically moves a centre by 0.1 eV, or by 0.3 for an early metal's d and 0.7 for a metal's p."}, "notes": ["Our DFT code projects the states on free atoms' orbitals, made orthogonal by Löwdin's method, and our own script averages over energy, so counts and shares are approximate.", "A shell's centre is the mean energy of the middle 80% of its filled states, over all its element's atoms, and its marks are the means around their 10% and 90% points. Its count includes its share of the bonds, so a formally empty shell has one too.", "Energies are from the Fermi level, and states are counted down to −12 eV, or −17 for La 5d, Sc 3d and Si 3p. A shell may have gaps between its marks, so its centre is a mean and needn't be a level. Weight in a distant band can pull a mark far out, and the centre too.", "Densities of states are of both spins, and are converged to about 5%, except beside narrow peaks and in dips. Those at the Fermi level are averaged over about 0.1 eV, so beside a steep edge they take in its tail.", "The rest of the states lies in shells that aren't named, such as most elements' outer s, or in no orbital, as between the atoms. Most metals' empty p shells aren't projected on, so their neighbours' counts and shares take in part of that weight.", "The d shells of La and Sc are wide enough to take in part of the neighbours' states, so their weight in the filled states and at the Fermi level can be too high.", "The f shell of La is empty in the free atom, so its count is mixed in from other states, and its weight in the filled states and at the Fermi level depends much on the projection.", "The remaining notes are on the crystal's structure and ground state.", "r²SCAN can give a metal moments that are too large, or that the real one lacks, and can choose the wrong order."], "structure": {"cell": {"a": 4.352, "c": 16.283}, "sites": [["La", "4e", 0, 0, 0.177], ["Sc", "4c", 0, 0.5, 0], ["Si", "4e", 0, 0, 0.3827]], "relaxed_in": "r²SCAN", "starting_structure": "a calculated one from the Materials Project"}, "values": {"filled_shells": {"La 5d": {"electrons_per_atom": 2.2, "centre_eV": -1.58, "lower_mark_eV": -5.2, "upper_mark_eV": -0.3}, "La 4f": {"electrons_per_atom": 0.1, "centre_eV": -1.24, "lower_mark_eV": -3.6, "upper_mark_eV": -0.3}, "Sc 3d": {"electrons_per_atom": 1.7, "centre_eV": -1.45, "lower_mark_eV": -4.5, "upper_mark_eV": -0.2}, "Si 3p": {"electrons_per_atom": 3.2, "centre_eV": -1.91, "lower_mark_eV": -3.2, "upper_mark_eV": -0.9}}, "states_at_the_fermi_level_per_eV_per_atom": 0.55, "mean_states_per_eV_per_atom_in_ranges_from_the_fermi_level": {"−1.5 to 0 eV": 0.79, "−0.3 to 0 eV": 0.64, "0 to 0.3 eV": 0.57, "0 to 1.5 eV": 0.99}, "shares_at_the_fermi_level_percent": {"Sc 3d": 50, "La 5d": 32, "Si 3p": 6, "La 4f": 3, "the rest": 9}, "states_at_the_fermi_level_per_eV_per_atom_of_its_element": {"La 5d": 0.53, "La 4f": 0.042, "Sc 3d": 0.83, "Si 3p": 0.093}}, "ground_state": {"method": "r²SCAN", "program": "our DFT code", "energy_above_hull_meV_per_atom": 0, "magnetic_order": "ferromagnetic"}, "notes_on_the_results": {"notes": ["Within 1.5 eV of the Fermi level the density of states, per eV and atom and averaged over about 0.1 eV, is highest (1.53) at the lower end of that range. Within 1.5 eV of the Fermi level it is lowest (0.55) at the Fermi level."]}, "run_times": {"this_property": ["Our DFT code, r²SCAN single point with density of states (6 atoms, 9×9×9 k-mesh, 16×16×16 k-mesh for the density of states, spin-polarised): 44 s on 16 vCPUs (AMD EPYC)."]}}